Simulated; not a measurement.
{"property": "binding energies and charge levels of a defect pair", "host": "bixbyite In₂O₃", "formula": "In2O3", "space_group": "Ia-3", "defect": "a vacancy of In next to an interstitial F", "symbol": "v_In–F_i", "method": "The defects' values and the gaps are calculated by DFT, and not measured. The main ones are the hybrid HSE06's, with PBE0's and r²SCAN's beside them where those were obtained. The program is the DFT code (and for some runs version 0.2.0), a plane-wave PAW code, at 420 eV, with one mean-value k-point in each supercell. In every functional the cell is held at r²SCAN's lattice, and the host's sites and the distances between them are r²SCAN's. At each charge r²SCAN relaxed many starts in the small cell (sites, bonds made or broken, spins and random moves), and the best of those in the main cell. HSE06 then relaxed the best few at the charges that might be stable, with further starts where a carrier might settle on one atom. PBE0, whose gap is wider, relaxed HSE06's lowest states again. Charged cells have Kumagai and Oba's correction (Phys. Rev. B 89, 195205), by our own code, with the static permittivity. Band edges are the perfect crystal's in the same functional, a hybrid's from a coarse mesh plus r²SCAN's change to a fine one, and they aren't shifted to the measured gap. As a check of the size, r²SCAN's lowest structures were relaxed again in the large cell. There is no spin–orbit coupling, dispersion term or vibrational energy. Each run's spin is collinear and fixed. Open shells with no net spin were tried only on dangling bonds in a covalent crystal, or where some moments had turned over by themselves. Holes on separate anions were mostly tried only with parallel spins, so their net spin is undecided.", "known_error": "Against 60 measured levels of pairs, most of them in Si and none a deep one in an oxide, this method's HSE06 missed by 0.09 eV on average and by at most 0.42, so close levels or spins may be in the wrong order, and 14 of the 60 came out metastable or at or beyond a band's edge. Against 18 measured binding energies HSE06 missed by 0.21 eV on average and by at most 0.74, nearly always binding too strongly. Other functionals' values weren't checked against measurements. Levels in wide-gap oxides and nitrides are probably less sure, since they move with the share of exact exchange. The large cell moved about 95% of r²SCAN's levels and bindings by 0.09 eV or less, though it tends to move a layered host's further. Searching 61 defects again, with three times the random moves, found a lower state in HSE06 for 5 of them, by 0.2 to 0.5 eV, and at 7 of 183 stable charges.", "definitions": "The two parts are nearest neighbours of their kinds of site, and an interstitial lies beside its partner or on an atom beside it. A binding energy is the separate parts' energy less the pair's, so it's positive where they attract. At a fixed charge the parts share it in the cheapest way that their counted states allow, which may leave a hole (h⁺) or an electron (e⁻) to the crystal. At a given Fermi level each has its own stable charge, and electrons come and go at that level. A neutral defect is the lowest of its neutral state and its charged ones with their carriers given to the crystal, at the band's edge or self-trapped. Each charge has the lowest sites, shape and spin that were found for it, so a level may join states on unlike sites. Levels are thermodynamic. Stable charges, structures and unlabelled values are HSE06's. A level at or just beyond an edge is of a localised state, and may lie inside the real gap, above all where HSE06's is too narrow. Another functional's values are for the same charges, from its own valence band, and may lie outside its own gap. They're left out where no such state was obtained in it, or its lowest isn't counted. A state isn't counted if a carrier has over 30% of its weight spread on the far half of the atoms, so shallow, hydrogen-like levels are missing, and such a donor or acceptor shows as charged across the gap. Nor is one in which the host breaks down at an extreme charge, by joining its anions with more holes than the parts bring or by further atoms leaving their sites, though most that have a milder charge's shape do count, as do most pairs with v_O at +2. Such states weren't searched in full. A state's energy is its cell's less the perfect cell's, with its electrons exchanged at the valence band's top and no reservoir for its atoms. Its nearest atoms are in Å from its middle. An atom's moment is the spin in its share of the cell, which can be a neighbour's dangling bond's. A small v is a vacancy.", "notes_with_values_in_HSE06_unless_they_name_another_method": ["Some of these results are doubtful; see the notes after them."], "band_gap_eV": {"HSE06": 2.6, "PBE0": 3.3, "r2SCAN": 1.66}, "binding_energies": {"at_fixed_charge": [{"reaction": "v_In(0) + F_i(0) → v_In–F_i(0)", "binding_eV": {"HSE06": 1.15, "PBE0": 1.14}}, {"reaction": "v_In(-1) + F_i(-1) → v_In–F_i(-2)", "binding_eV": {"HSE06": 0.47, "PBE0": 0.46, "r2SCAN": 0.43, "r2SCAN_in_the_large_cell": 0.42}}], "by_fermi_level_in_HSE06": [{"fermi_level": "the host's own trapped hole's", "reaction": "v_In(+2) + F_i(+1) + 3 e⁻ → v_In–F_i(0)", "doubt": "Undecided, since in HSE06 it would move by +0.6 eV with the rearranged states that aren't counted.", "binding_eV": {"HSE06": -0.15}}, {"fermi_level": "mid-gap", "reaction": "v_In(0) + F_i(-1) → v_In–F_i(0) + e⁻", "doubt": "Undecided, since in HSE06 it would move by +0.3 eV with the rearranged states that aren't counted.", "binding_eV": {"HSE06": 0.84}}, {"fermi_level": "the conduction band's bottom", "reaction": "v_In(-3) + F_i(-1) → v_In–F_i(-2) + 2 e⁻", "binding_eV": {"HSE06": -0.62}}], "between_neutral_defects_in_HSE06": {"binding_eV": {"HSE06": 1.15}, "with_their_carriers_in_the_crystal": []}}, "stable_charges_in_HSE06": [0, -2], "charge_transition_levels": [{"transition": "(0/-2)", "above_valence_band_eV": {"HSE06": 1.9, "PBE0": 2.28}, "below_conduction_band_in_HSE06_eV": 0.7}], "levels_of_metastable_charges_between": [{"transition": "(0/-1)", "above_valence_band_eV": {"HSE06": 2.05}, "below_conduction_band_in_HSE06_eV": 0.55}, {"transition": "(-1/-2)", "above_valence_band_eV": {"HSE06": 1.76, "r2SCAN": 0.91}, "below_conduction_band_in_HSE06_eV": 0.84}], "levels_at_or_just_beyond_an_edge_in_HSE06": [{"transition": "(-2/-4)", "above_valence_band_eV": {"HSE06": 2.68, "PBE0": 3.06, "r2SCAN": 1.91, "r2SCAN_in_the_large_cell": 1.93}, "below_conduction_band_in_HSE06_eV": -0.07, "below_conduction_band_in_PBE0_eV": 0.24}], "parts_alone": {"v_In": {"stable_charges_in_HSE06": [2, 1, 0, -3], "charge_transition_levels": [{"transition": "(+2/+1)", "above_valence_band_eV": {"HSE06": 0.56, "PBE0": 0.95, "r2SCAN": -0.13, "r2SCAN_in_the_large_cell": -0.11}, "below_conduction_band_in_HSE06_eV": 2.04}, {"transition": "(+1/0)", "above_valence_band_eV": {"HSE06": 0.83, "PBE0": 1.21, "r2SCAN": 0.29, "r2SCAN_in_the_large_cell": 0.33}, "below_conduction_band_in_HSE06_eV": 1.78}, {"transition": "(0/-3)", "above_valence_band_eV": {"HSE06": 2.08, "PBE0": 2.47, "r2SCAN": 1.3, "r2SCAN_in_the_large_cell": 1.3}, "below_conduction_band_in_HSE06_eV": 0.52}], "levels_of_metastable_charges_between": [{"transition": "(0/-1)", "above_valence_band_eV": {"HSE06": 2.13, "PBE0": 2.52, "r2SCAN": 1.32, "r2SCAN_in_the_large_cell": 1.31}, "below_conduction_band_in_HSE06_eV": 0.47}, {"transition": "(-1/-2)", "above_valence_band_eV": {"HSE06": 2.35, "PBE0": 2.73, "r2SCAN": 1.36, "r2SCAN_in_the_large_cell": 1.39}, "below_conduction_band_in_HSE06_eV": 0.25}, {"transition": "(-2/-3)", "above_valence_band_eV": {"HSE06": 1.77, "PBE0": 2.16, "r2SCAN": 1.23, "r2SCAN_in_the_large_cell": 1.21}, "below_conduction_band_in_HSE06_eV": 0.83}]}, "F_i": {"stable_charges_in_HSE06": [1, 0, -1], "charge_transition_levels": [{"transition": "(+1/0)", "above_valence_band_eV": {"HSE06": 0.24, "PBE0": 0.61}, "below_conduction_band_in_HSE06_eV": 2.36}, {"transition": "(0/-1)", "above_valence_band_eV": {"HSE06": 0.99, "PBE0": 1.37, "r2SCAN": 0.29, "r2SCAN_in_the_large_cell": 0.3}, "below_conduction_band_in_HSE06_eV": 1.61}]}}, "states": [{"method": "HSE06", "charge": 0, "stable_for_fermi_levels_eV": [0.0, 1.9], "net_spin_μB": 2, "structure": "One O lies between the sites, with 1 O at 1.19 Å. One O lies between the sites, with 1 O at 1.19 Å. One F lies between the sites, with 3 In at 2.21 to 2.86 Å and 5 O at 2.37 to 2.77 Å. A 6-fold site of In is empty, 1.40 Å from the O, 1.53 Å from the O and 2.20 Å from the F. A 4-fold site of O is empty, 1.38 Å from the O, 2.36 Å from the O and 1.97 Å from the F. A 4-fold site of O is empty, 2.27 Å from the O, 1.36 Å from the O and 2.03 Å from the F. Its largest moments, in μB, are 0.98 on O and 0.90 on O.", "energy_eV": {"HSE06": 4803.253}, "of_which_Kumagai_Oba_correction_eV": 0, "nearest_atoms": ["O -0.17 0.22 0.93", "O -0.10 1.06 0.09", "F 0.61 -1.09 -0.89", "In 1.78 -0.26 -2.57", "In 1.82 -2.67 0.11", "In -0.88 2.18 -2.62", "In -0.90 -2.31 2.53", "O -2.37 -1.58 1.28", "O -2.36 1.50 -1.34", "In 1.87 0.01 2.65", "In 1.90 2.65 -0.26", "O 2.99 -1.60 -1.29", "O -2.11 -1.55 -1.84", "O -2.16 1.49 1.84", "O 2.96 1.25 -1.53", "O 0.35 -3.61 1.44", "O 0.75 1.29 -3.73", "O 2.97 -1.38 1.47", "O 0.38 3.51 -1.54", "O 0.74 -1.46 3.69", "O 0.81 -3.83 -1.30", "O 0.34 -1.46 -3.63", "O 0.36 1.30 3.47", "In -0.80 -2.93 -2.57", "O 0.80 3.64 1.20"], "next_state_found": {"method": "HSE06", "higher_by_eV": {"HSE06": 0.36}, "net_spin_μB": 0, "structure": "One O lies between the sites, with 2 O at 1.39 to 1.46 Å. One O lies between the sites, with 1 O at 1.39 Å and 2 In at 2.21 to 2.40 Å. One F lies between the sites, with 2 In at 2.16 to 2.30 Å and 3 O at 2.46 to 2.70 Å. A 6-fold site of In is empty, 1.03 Å from the O, 1.88 Å from the O and 2.11 Å from the F. A 4-fold site of O is empty, 2.09 Å from the O, 2.98 Å from the O and 1.67 Å from the F. A 4-fold site of O is empty, 2.16 Å from the O, 1.30 Å from the O and 1.96 Å from the F."}}, {"method": "HSE06", "charge": -1, "stable_for_fermi_levels_eV": null, "net_spin_μB": 1, "structure": "One O lies between the sites, with 1 O at 1.29 Å and 1 In at 2.22 Å. One O lies between the sites, with 1 O at 1.29 Å and 1 In at 2.25 Å. One F lies between the sites, with 3 In at 2.22 to 2.53 Å and 6 O at 2.46 to 2.80 Å. A 6-fold site of In is empty, 1.73 Å from the O, 1.74 Å from the O and 2.27 Å from the F. A 4-fold site of O is empty, 1.16 Å from the O, 2.29 Å from the O and 2.13 Å from the F. A 4-fold site of O is empty, 2.27 Å from the O, 1.18 Å from the O and 2.21 Å from the F. Its largest moments, in μB, are 0.51 on O and 0.47 on O.", "energy_eV": {"HSE06": 4805.303}, "of_which_Kumagai_Oba_correction_eV": 0.264}, {"method": "HSE06", "charge": -2, "stable_for_fermi_levels_eV": [1.9, 2.6], "net_spin_μB": 0, "structure": "One O lies between the sites, with 1 O at 1.46 Å and 2 In at 2.34 to 2.36 Å. One F lies between the sites, with 3 In at 2.09 to 2.63 Å and 2 O at 2.50 to 2.61 Å. A 6-fold site of In is empty, 1.72 Å from the O and 3.19 Å from the F. A 4-fold site of O is empty, 1.50 Å from the O and 1.09 Å from the F. The two empty sites are 2.18 Å apart. Those two atoms are 2.50 Å apart.", "energy_eV": {"HSE06": 4807.061}, "of_which_Kumagai_Oba_correction_eV": 0.844, "nearest_atoms": ["O -0.68 0.63 -0.53", "F 0.88 -1.31 -0.41", "O -1.62 1.75 -0.61", "In 2.06 -1.21 1.32", "In -0.74 -1.37 -1.75", "In 1.49 1.06 -1.35", "O -1.71 2.60 2.62", "O 0.92 -0.13 2.70", "O -2.20 -0.43 2.34", "O 3.08 0.09 -0.22", "O 1.13 2.64 -0.09", "O -2.05 0.08 -2.74", "O 0.77 -0.29 -2.94", "O 3.16 -2.72 0.23", "O 0.74 -3.08 -2.56", "O -1.60 -2.58 -0.22", "O 0.85 -2.78 2.11", "In -3.46 1.01 -1.46", "In -0.46 3.60 -1.08"], "next_state_found": {"method": "HSE06", "higher_by_eV": {"HSE06": 0.98}, "net_spin_μB": 2, "structure": "One O lies between the sites, with 2 O at 2.09 to 2.41 Å, 2 In at 2.36 to 2.45 Å and 1 F at 2.57 Å. One F lies between the sites, with 2 In at 2.09 Å and 3 O at 2.57 to 2.68 Å. A 6-fold site of In is empty, 1.84 Å from the O and 3.29 Å from the F. A 4-fold site of O is empty, 1.48 Å from the O and 1.21 Å from the F. The two empty sites are 2.18 Å apart. Those two atoms are 2.57 Å apart. Its largest moments, in μB, are 1.36 on O and 0.50 on O."}}, {"method": "HSE06", "charge": -3, "stable_for_fermi_levels_eV": null, "net_spin_μB": 1, "structure": "One F lies between the sites, with 3 In at 2.17 to 2.32 Å and 5 O at 2.24 to 2.73 Å. A 6-fold site of In is empty, 3.93 Å from the F. Its largest moments, in μB, are 0.91 on O.", "energy_eV": {"HSE06": 4810.08}, "of_which_Kumagai_Oba_correction_eV": 1.635}, {"method": "HSE06", "charge": -4, "stable_for_fermi_levels_eV": null, "net_spin_μB": 0, "structure": "One F lies between the sites, with 3 In at 2.21 Å and 6 O at 2.49 to 2.75 Å. A 6-fold site of In is empty, 2.46 Å from the F.", "energy_eV": {"HSE06": 4812.416}, "of_which_Kumagai_Oba_correction_eV": 2.728}], "search": {"charges_tried": [-6, -5, -4, -3, -2, -1, 0, 1, 2], "r2SCAN_relaxations_in_the_small_cell": 577, "r2SCAN_relaxations_in_the_main_cell": 71, "HSE06_relaxations": 46}, "host_crystal": {"lattice": "relaxed in r²SCAN", "primitive_cell_Å": ["5.0785 5.0785 5.0785", "5.0785 -5.0785 -5.0785", "-5.0785 5.0785 -5.0785"], "atoms_Å": ["In 0.0000 0.0000 0.0000", "In 0.0000 5.0785 0.0000", "In 0.0000 0.0000 -5.0785", "In 5.0785 0.0000 0.0000", "In -2.1945 5.0785 -2.5393", "In 7.2731 0.0000 -2.5393", "In 2.1945 0.0000 -2.5393", "In 2.8840 5.0785 -2.5393", "In 2.5393 2.8840 0.0000", "In 2.5393 2.1945 -5.0785", "In 7.6178 2.1945 0.0000", "In -2.5393 2.8840 -5.0785", "In 0.0000 2.5393 -7.2731", "In 5.0785 2.5393 2.1945", "In 5.0785 2.5393 -2.8840", "In 0.0000 2.5393 -2.1945", "O 0.9685 1.4232 -3.7361", "O 4.1100 3.6553 -1.3424", "O -0.9685 3.6553 -3.7361", "O 6.0471 1.4232 -1.3424", "O 0.9685 8.7339 -1.3424", "O 4.1100 -3.6553 -3.7361", "O -0.9685 6.5017 -1.3424", "O 6.0471 -1.4232 -3.7361", "O 1.3424 6.0471 -3.6553", "O 3.7361 -0.9685 -1.4232", "O 1.3424 4.1100 -1.4232", "O 3.7361 0.9685 -3.6553", "O 3.7361 6.0471 3.6553", "O 1.3424 -0.9685 -8.7339", "O 3.7361 4.1100 1.4232", "O 1.3424 0.9685 -6.5017", "O 1.4232 6.4210 0.9685", "O 3.6553 -1.3424 -6.0471", "O 3.6553 6.4210 -0.9685", "O 1.4232 -1.3424 -4.1100", "O 3.6553 3.7361 -4.1100", "O 1.4232 1.3424 -0.9685", "O 1.4232 3.7361 -6.0471", "O 3.6553 1.3424 0.9685"], "static_permittivity_in_r2SCAN_xx_yy_zz": [10.5, 10.5, 10.5], "supercells": {"small": {"atoms": 80, "nearest_image_Å": 10.2}, "main": {"atoms": 160, "nearest_image_Å": 14.4, "matrix": [[-1, 1, 0], [-1, -1, -2], [-1, -2, -1]], "k_point": [-0.02, 0.52, -0.25]}, "large": {"atoms": 320, "nearest_image_Å": 17.6}}}, "notes_on_the_results": {"notes_with_values_in_HSE06_unless_they_name_another_method": ["v_In–F_i(0) is metastable: in r²SCAN the same atoms are 1.25 eV lower as another defect, which isn't counted and wasn't itself searched. There: One F lies on a 4-fold site of O, with 3 In at 2.15 to 2.30 Å and 2 O at 2.69 to 2.76 Å. One O lies 0.64 Å from a 6-fold site of In, with 1 O at 1.26 Å. Those two atoms are 2.79 Å apart. Its largest moments, in μB, are 1.08 on O, 0.49 on O, 0.20 on O and 0.10 on O.", "v_In–F_i(0) has more of the host's atoms off their sites than at -4, so its further carriers may be held by the rearranged host as much as by the defect.", "v_In–F_i(-2) is metastable: in r²SCAN the same atoms are 0.15 eV lower as another defect, which isn't counted and wasn't itself searched. There: One O lies between the sites, with 1 O at 1.47 Å and 1 In at 2.06 Å. One F lies on a 4-fold site of O, with 3 In at 2.18 to 2.24 Å and 4 O at 2.59 to 2.72 Å. A 6-fold site of In is empty, 1.91 Å from the O and 2.24 Å from the F. Those two atoms are 2.59 Å apart. Of the host's other atoms, these have drawn apart: In–O from 2.21 to 2.90 Å.", "v_In–F_i(-2) has more of the host's atoms off their sites than at -4, so its further carriers may be held by the rearranged host as much as by the defect.", "v_In–F_i(-4) has a charge correction of 2.7 eV, so its energy is less sure.", "In HSE06, for Fermi levels from 0.95 to 2.60 eV, the atoms of v_In–F_i are lowest at the charge -1, by up to 0.95 eV, with an atom on or near another's site. That is taken as another defect and isn't counted, so the charges that are given as stable there are only metastable. There: One O lies between the sites, with 1 O at 1.32 Å. One F lies 0.50 Å from a 4-fold site of O, with 3 In at 2.13 to 2.40 Å and 3 O at 2.52 to 2.66 Å. A 6-fold site of In is empty, 1.34 Å from the O and 2.63 Å from the F. Those two atoms are 2.52 Å apart. Its largest moments, in μB, are 0.70 on O and 0.26 on O.", "v_In–F_i(+1) has a state in which atoms of the host have joined or left their sites to take the further holes, which isn't counted. It would lie under the less positive charges for a Fermi level below 0.95 eV.", "v_In–F_i(+2) has a state in which atoms of the host have joined or left their sites to take the further holes, which isn't counted. It would lie under the less positive charges for a Fermi level below 0.37 eV.", "v_In(+2) is metastable: in r²SCAN the same atoms are 0.21 eV lower as another defect, which isn't counted and wasn't itself searched. There: One O lies 0.93 Å from a 6-fold site of In, with 2 O at 1.32 to 1.39 Å. A 4-fold site of O is empty, 2.07 Å from the O. Of the host's other atoms, these have drawn apart: In–O from 2.21 to 2.97 Å. Its largest moments, in μB, are 0.36 on O, 0.30 on O and 0.17 on O.", "v_In(+2) has another spin within 0.1 eV, so its spin is undecided.", "v_In(+2) has more bonds between the host's anions than at -3, so its further holes may be held by the rearranged host as much as by the defect.", "v_In(+1) has more bonds between the host's anions than at -3, so its further holes may be held by the rearranged host as much as by the defect.", "v_In(+1) has a state in which atoms of the host have joined or left their sites to take the further holes, which isn't counted. It would lie under the less positive charges for a Fermi level below 1.14 eV. The state that is given lies 0.32 eV above it.", "v_In(+2) has a state in which atoms of the host have joined or left their sites to take the further holes, which isn't counted. It would lie under the less positive charges for a Fermi level below 0.83 eV. The state that is given lies 0.27 eV above it.", "F_i(+1) is metastable: in r²SCAN the same atoms are 1.06 eV lower as another defect, which isn't counted and wasn't itself searched. There: One O lies between the sites, with 1 O at 1.49 Å and 2 In at 2.11 to 2.16 Å. One F lies on a 4-fold site of O, with 4 In at 2.28 to 2.37 Å and 6 O at 2.54 to 2.93 Å. Those two atoms are 2.54 Å apart. Of the host's other atoms, these have drawn apart: O–In from 2.21 to 2.96 Å.", "In r²SCAN, at some Fermi levels, the atoms of F_i are lower as another defect of charge +1, which isn't counted. There: One O lies between the sites, with 1 O at 1.49 Å and 2 In at 2.11 to 2.16 Å. One F lies on a 4-fold site of O, with 4 In at 2.28 to 2.37 Å and 6 O at 2.54 to 2.93 Å. Those two atoms are 2.54 Å apart. Of the host's other atoms, these have drawn apart: O–In from 2.21 to 2.96 Å.", "In HSE06 the host traps a hole by itself, 0.11 eV from the band's edge, so a further one that a defect holds no more than 0.05 eV deeper isn't counted."]}, "run_times": ["search of many r²SCAN relaxations, four at a time, in the small cell, 14 runs (79 to 81 atoms): 688 to 4,681 s each on 16 vCPUs (AMD EPYC).", "r²SCAN relaxation, in the main cell, 72 runs: 64 to 711 s each on 8 vCPUs (AMD EPYC, Intel Xeon).", "HSE06 band edges, in the primitive cell (40 atoms): 15 s on 32 vCPUs (AMD EPYC).", "r²SCAN band edges, in the primitive cell, 2 runs (40 atoms): 7 to 12 s each on 32 vCPUs (AMD EPYC).", "HSE06 relaxation, in the main cell, 47 runs: 6 to 36 s each on one H100.", "r²SCAN relaxation, in the large cell: 54 s on 32 vCPUs (AMD EPYC).", "r²SCAN relaxation, in the large cell, 3 runs: 7 to 15 s each on one H100.", "PBE0 relaxation, in the main cell, 4 runs: 6 to 9 s each on one H100.", "PBE0 band edges, in the primitive cell (40 atoms): 12 s on 32 vCPUs (AMD EPYC)."]}